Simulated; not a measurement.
{"formula": "Ca6CoN5", "space_group": "P6_3/mcm", "property": "band gap", "method": {"name": "HSE06, without phonons or spin–orbit coupling", "program": "dft", "known_error": "In our tests on 44 magnetic insulators of 3d metals, HSE06 missed the measured gap, mostly an edge of absorption, by 0.7 eV on average, and was usually too wide."}, "notes": ["Whether the gap is direct is judged in the zone of the magnetic cell, which is twice as large as the crystal's primitive cell and folds its bands.", "HSE06 can open a false gap in a magnetic chalcogenide, pnictide or intermetallic compound of V, Cr, Fe, Co or Ni that is really a metal, or make a real gap far too wide: in one of our tests three times the measured one.", "The remaining notes are on the crystal's structure and ground state.", "r²SCAN can choose the wrong magnetic order, or give one to a crystal that really has none."], "values": {"band_gap_eV": 1.85, "gap_type": "indirect, but nearly direct", "least_direct_gap_eV": 1.86}, "structure": {"cell": {"a": 6.234, "c": 12.082}, "sites": [["Ca", "12k", 0.4003, 0, 0.1221], ["Co", "2a", 0, 0, 0.25], ["N", "4d", "1/3", "2/3", 0], ["N", "6g", 0.7085, 0, 0.25]], "relaxed_in": "r²SCAN", "starting_structure": "a guess, made by putting other elements into another crystal's structure, and relaxing or resizing it with learned potentials"}, "ground_state": {"method": "r²SCAN", "program": "dft", "energy_above_hull_meV_per_atom": 0, "band_gap_eV": 0.9, "magnetic_order": "antiferromagnetic"}, "run_times": {"this_property": ["HSE06 single point with band energies (48 atoms, 8 k-points, bands at 5 k-points, spin-polarised): 1.9 min on 32 vCPUs (AMD EPYC)."]}}